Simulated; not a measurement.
{"formula": "MnCoPdGa", "space_group": "F-43m", "property": "plasma frequency and Fermi velocity", "method": {"name": "r²SCAN", "program": "The DFT code and BoltzTraP2 26.3.1", "known_error": "In our tests on 28 metals, its plasma frequencies missed the measured ones by 13% in the median and were mostly too high, most of all in the magnets Fe and FeSn, at 1.7 and 2.6 times the measured."}, "notes": ["BoltzTraP2 interpolated the bands from 145 irreducible k-points. The sums over the Fermi surface are at 300 K, without spin–orbit coupling. The plasma frequency is Drude's, unscreened. All electrons are taken to have one mean free path λ, which isn't calculated. Correlations that make electrons heavier are left out.", "These are the figures of the magnetic order that is given, and can change much with that order.", "The remaining notes are on the crystal's structure and ground state.", "r²SCAN puts the magnetic metals Cr, Fe and Co too low in energy beside many of their compounds, so one that has been made can seem unstable, most of all where that element is among its competing phases.", "r²SCAN can give a metal moments that are too large, or that the real one lacks, and can choose the wrong order."], "structure": {"cell": {"a": 5.965}, "sites": [["Mn", "4a", 0, 0, 0], ["Co", "4c", 0.25, 0.25, 0.25], ["Pd", "4d", 0.75, 0.75, 0.75], ["Ga", "4b", 0.5, 0.5, 0.5]], "relaxed_in": "r²SCAN", "starting_structure": "a calculated one from the Open Quantum Materials Database"}, "values": {"plasma_frequency_eV": 5.91, "rms_fermi_velocity_1e5_m_per_s": 8.24, "resistivity_times_mean_free_path_1e-16_ohm_m2": 12.4, "spin_polarisation_of_current_percent": 88}, "ground_state": {"method": "r²SCAN", "program": "dft", "energy_above_hull_meV_per_atom": 16, "magnetic_order": "ferromagnetic"}, "notes_on_the_results": {"notes": ["The mean plasma frequency is 5.73 eV for the majority spin and 1.45 eV for the minority spin, which add in squares. In these sums the two spins have 0.18 and 0.08 states per eV and atom, with root-mean-square velocities of 9.68 and 3.59 × 10⁵ m/s. With one relaxation time, the current's spin polarisation is 88%, in favour of the majority spin."]}, "run_times": {"this_property": ["r²SCAN single point with band energies, 3 runs (4 atoms, 16×16×16 k-mesh, spin-polarised): from 26 s (bands at 56 k-points) to 42 s (bands at 320 k-points) on 4 vCPUs (AMD EPYC), summing to 96 s.", "BoltzTraP2, band interpolation and Boltzmann transport, 2 runs (4 atoms): 16 s (6 bands, 56 irreducible k-points) and 19 s (7 bands, 145 irreducible k-points) on 4 vCPUs (AMD EPYC).", "Together these used 8.7 vCPU-minutes."]}}